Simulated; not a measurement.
{"formula": "C16H12Br2F2S2", "space_group": "P-1", "property": "band gap", "method": {"name": "HSE06, without phonons or spin–orbit coupling, but for the values that name the coupling", "program": "dft", "known_error": ""}, "notes": ["Coordinates of k are in the reciprocal axes of the conventional cell."], "structure": {"cell": {"a": 6.839, "b": 9.651, "c": 12.692, "alpha": 71.04, "beta": 73.9, "gamma": 76.92}, "sites": [["C", "2i", 0.0093, 0.0645, 0.2128], ["C", "2i", 0.0356, 0.9233, 0.6764], ["C", "2i", 0.0697, 0.8158, 0.8682], ["C", "2i", 0.0808, 0.5073, 0.3265], ["C", "2i", 0.1419, 0.793, 0.6536], ["C", "2i", 0.1458, 0.9335, 0.1781], ["C", "2i", 0.1724, 0.6842, 0.8457], ["C", "2i", 0.207, 0.6691, 0.7362], ["C", "2i", 0.2245, 0.3786, 0.291], ["C", "2i", 0.295, 0.5246, 0.7098], ["C", "2i", 0.2755, 0.3739, 0.1781], ["C", "2i", 0.3052, 0.2558, 0.3699], ["C", "2i", 0.3849, 0.2477, 0.1484], ["C", "2i", 0.4081, 0.1276, 0.3412], ["C", "2i", 0.4441, 0.1187, 0.2296], ["C", "2i", 0.4681, 0.0265, 0.796], ["H", "2i", 0.0231, -0.0123, 0.3902], ["H", "2i", -0.0021, 0.4695, 0.4151], ["H", "2i", 0.0568, 0.8453, 0.1923], ["H", "2i", 0.1662, 0.5925, 0.3234], ["H", "2i", 0.2212, 0.5922, 0.914], ["H", "2i", 0.2144, 0.9651, 0.0868], ["H", "2i", 0.2185, 0.4686, 0.1146], ["H", "2i", 0.3578, 0.5395, 0.6186], ["H", "2i", 0.346, 0.0853, 0.7506], ["H", "2i", 0.4166, 0.4646, 0.7554], ["H", "2i", 0.4051, 0.013, 0.887], ["H", "2i", 0.4568, 0.0305, 0.406], ["S", "2i", 0.1074, 0.3956, 0.7598], ["S", "2i", 0.3473, 0.8421, 0.2566], ["Br", "2i", 0.2717, 0.2632, 0.5225], ["Br", "2i", 0.4471, 0.2555, 0.9906], ["F", "2i", 0.0394, 0.8279, 0.9749], ["F", "2i", 0.1737, 0.7833, 0.5459]], "relaxed_in": "r²SCAN+rVV10", "starting_structure": "a measured one from the Crystallography Open Database"}, "values": {"band_gap_eV": 3.96, "gap_type": "direct", "valence_top_at": "zone-boundary point k = (0, 0, 0.5)", "conduction_bottom_at": "zone-boundary point k = (0, 0, 0.5)", "least_direct_gap_eV": 3.96, "band_gap_with_spin_orbit_eV": 3.96}, "ground_state": {"method": "r²SCAN+rVV10", "program": "dft", "energy_above_hull_meV_per_atom": 193, "band_gap_eV": 3.16, "magnetic_order": "none"}, "notes_on_the_results": {"notes": ["Spin–orbit coupling doesn't change the gap in r²SCAN on this structure, and so is taken not to change HSE06's.", "The remaining notes are on the crystal's structure and ground state.", "Its volume ends 5% smaller than in the measured structure from which it began. The calculation leaves out thermal and zero-point expansion."]}, "run_times": {"this_property": ["HSE06 single point with band energies (68 atoms, 8 k-points, bands at 6 k-points): 39 s on 32 vCPUs (Intel Xeon).", "r²SCAN single point, 2 runs (68 atoms): 14 s (18 k-points) and 44 s (64 k-points) on 16 vCPUs (Intel Xeon).", "r²SCAN single point with band energies, 3 runs (68 atoms, 18 k-points): from 39 s (bands at 45 k-points) to 54 s (bands at 39 k-points) on 16 vCPUs (Intel Xeon), summing to 2.2 min.", "r²SCAN+SOC single point with band energies (68 atoms, 18 k-points, with a search for the band edges over many further k-points): 53 s on 16 vCPUs (Intel Xeon).", "Together these used 86 vCPU-minutes.", "Of these, the runs added for a study of the band edges with spin–orbit coupling (methods run: r²SCAN, r²SCAN+SOC) used 65 vCPU-minutes.", "A calculation may also rest on runs that weren't added for it."]}}